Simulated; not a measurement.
{"formula": "CuSe2", "space_group": "Pa-3", "property": "orbital make-up of the electronic states", "method": {"name": "r²SCAN, with Löwdin's projections of the states", "program": "our DFT code", "known_error": "In our tests on 61 crystals, our DFT code and VASP agreed within 0.05 eV on a centre and 1 point on a share nine times in ten, but another choice of orbitals often changes a share by 10 to 60% of itself, and typically moves a centre by 0.1 eV, or by 0.3 for an early metal's d and 0.7 for a metal's p."}, "notes": ["Our DFT code projects the states on free atoms' orbitals, made orthogonal by Löwdin's method, and our own script averages over energy, so counts and shares are approximate.", "A shell's centre is the mean energy of the middle 80% of its filled states, over all its element's atoms, and its marks are the means around their 10% and 90% points. Its count includes its share of the bonds, so a formally empty shell has one too.", "Energies are from the Fermi level, and states are counted down to −12 eV, or −17 for Se 4p. A shell may have gaps between its marks, so its centre is a mean and needn't be a level. Weight in a distant band can pull a mark far out, and the centre too.", "Densities of states are of both spins, and are converged to about 5%, except beside narrow peaks and in dips. Those at the Fermi level are averaged over about 0.1 eV, so beside a steep edge they take in its tail.", "The rest of the states lies in shells that aren't named, such as most elements' outer s, or in no orbital, as between the atoms. Most metals' empty p shells aren't projected on, so their neighbours' counts and shares take in part of that weight.", "These states are calculated without spin–orbit coupling, which would split Se 4p.", "The remaining notes are on the crystal's structure and ground state.", "The measured crystal that matches it was made under high pressure, and may be only metastable at normal pressure.", "A real form can lie above another if it is made at high pressure or temperature. DFT can also misrank two forms, as r²SCAN puts rutile above anatase, and hcp Co above bcc."], "caution": "The crystal's structure or ground state is in some doubt; see the notes after the results.", "structure": {"cell": {"a": 6.132}, "sites": [["Cu", "4a", 0, 0, 0], ["Se", "8c", 0.3901, 0.3901, 0.3901]], "relaxed_in": "r²SCAN", "starting_structure": "a measured one from the Crystallography Open Database"}, "values": {"filled_shells": {"Cu 3d": {"electrons_per_atom": 9.6, "centre_eV": -2.71, "lower_mark_eV": -3.9, "upper_mark_eV": -1.4}, "Se 4p": {"electrons_per_atom": 4.4, "centre_eV": -3.82, "lower_mark_eV": -6.7, "upper_mark_eV": -0.8}}, "states_at_the_fermi_level_per_eV_per_atom": 0.57, "mean_states_per_eV_per_atom_in_ranges_from_the_fermi_level": {"−1.5 to 0 eV": 0.61, "−0.3 to 0 eV": 0.65, "0 to 0.3 eV": 0.51, "0 to 1.5 eV": 0.22}, "shares_at_the_fermi_level_percent": {"Se 4p": 67, "Cu 3d": 29, "the rest": 4}, "states_at_the_fermi_level_per_eV_per_atom_of_its_element": {"Cu 3d": 0.49, "Se 4p": 0.57}}, "ground_state": {"method": "r²SCAN", "program": "our DFT code", "energy_above_hull_meV_per_atom": 9, "magnetic_order": "none"}, "notes_on_the_results": {"notes": ["Within 1.5 eV of the Fermi level the density of states, per eV and atom and averaged over about 0.1 eV, is highest (0.73) at −0.40 eV. It stays above half of that from −1.68 to +0.47 eV, which reaches beyond those 1.5 eV. Unaveraged, it is under 0.002, as in a gap or a very light band, from about +1.16 to +1.41 eV.", "The remaining notes are on the crystal's structure and ground state.", "Another structure of this formula, a measured one (COD 4105298) in space group Pnnm, lies 6 meV per atom below the crystal."]}, "run_times": {"this_property": ["Our DFT code, r²SCAN single point with density of states (12 atoms, 6×6×6 k-mesh, 11×11×11 k-mesh for the density of states): 14 s on 16 vCPUs (AMD EPYC)."]}}